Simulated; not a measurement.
{"formula": "Ca2Rh5B4", "space_group": "Fmmm", "property": "vacancy", "of": {"defect": "Ca vacancy", "charge": 0}, "method": {"name": "r²SCAN supercell, relaxed in a fixed cell", "program": "dft", "known_error": "In 25 pure metals the vacancy's energy was 0.3 eV from the measured one on average and up to 1.1 eV off; no alloy or metallic compound was checked, and of magnetic compounds only two oxides, whose O vacancies were 0.3 and 0.9 eV too high."}, "notes": ["It is in a supercell of 66 atoms that repeats every 9.8 Å.", "In the compound the chemical potential of Ca is at most its element's, and wherever it is lower, the vacancy costs less by as much."], "values": {"formation_energy_with_its_atom_put_in_its_element_eV": 3.52, "the_same_with_no_atom_moved_eV": 3.93, "element_as": "fcc Ca (space group Fm-3m)", "change_of_net_moment_muB": 0.0}, "structure": {"cell": {"a": 5.471, "b": 9.772, "c": 11.2}, "sites": [["Ca", "8i", 0, 0, 0.3574], ["Rh", "4a", 0, 0, 0], ["Rh", "8e", 0.25, 0.25, 0], ["Rh", "8f", 0.25, 0.25, 0.25], ["B", "16m", 0, 0.1612, 0.1303]], "relaxed_in": "r²SCAN", "starting_structure": "a measured one from the Crystallography Open Database"}, "ground_state": {"method": "r²SCAN", "program": "dft", "energy_above_hull_meV_per_atom": 4, "magnetic_order": "none"}, "notes_on_the_results": {"notes": ["Relaxing moves the nearest atoms: 8 B by 0.02 Å outwards on average; 10 Rh by 0.02 Å outwards on average; 1 Ca by 0.53 Å inwards.", "A learned potential (PET-OMat) gave DFT its first guess, and found no other low minimum by pushing the atoms around this vacancy. From the undistorted crystal, DFT reached the same energy."]}, "run_times": {"this_property": ["The learned potential PET-OMat, relaxations of a supercell with a vacancy (65 atoms, 1 defect position): 45 s on 16 vCPUs (AMD EPYC).", "r²SCAN relaxation in a fixed cell, 3 runs (3×3×3 k-mesh): from 41 s (65 atoms, 7 steps) to 54 s (66 atoms, 4 steps) on 16 vCPUs (AMD EPYC), summing to 2.5 min.", "r²SCAN single point, 7 runs: from 30 s (65 atoms, 3×3×3 k-mesh) to 1.9 min (65 atoms, 180 k-points) on 16 vCPUs (AMD EPYC), summing to 7.5 min.", "r²SCAN single point (11 atoms, 162 k-points): 11 s on 4 vCPUs (AMD EPYC).", "Together these used 2.9 vCPU-hours.", "Its runs, timed or not, include those on the perfect crystal, but not any shared ones behind its element's energy."]}}